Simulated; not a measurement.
{"formula": "C11H11FO2", "space_group": "P2_1", "property": "orbital make-up of the electronic states", "method": {"name": "r²SCAN+rVV10, with Löwdin's projections of the states", "program": "our DFT code", "known_error": "In our tests on 61 crystals, our DFT code and VASP agreed within 0.05 eV on a centre and 1 point on a share nine times in ten, but another choice of orbitals often changes a share by 10 to 60% of itself, and typically moves a centre by 0.1 eV, or by 0.3 for an early metal's d and 0.7 for a metal's p."}, "notes": ["Our DFT code projects the states on free atoms' orbitals, made orthogonal by Löwdin's method, and our own script averages over energy, so counts and shares are approximate.", "A shell's centre is the mean energy of the middle 80% of its filled states, over all its element's atoms, and its marks are the means around their 10% and 90% points. Its count includes its share of the bonds, so a formally empty shell has one too.", "Energies are from the valence-band top, and states are counted down to −12 eV. A shell may have gaps between its marks, so its centre is a mean and needn't be a level. Weight in a distant band can pull a mark far out, and the centre too.", "The shares of the highest filled and the lowest empty state are means over any states that are degenerate with them. Those within 0.3 eV can differ, since a flatter band nearby can outweigh that state.", "The rest of the states lies in shells that aren't named, such as most elements' outer s, or in no orbital, as between the atoms.", "The remaining notes are on the crystal's structure and ground state.", "In a crystal of molecules, the gap in r²SCAN+rVV10 was typically 35 to 45% narrower than by G₀W₀ in our tests."], "caution": "Some of these results are doubtful; see the notes after them.", "values": {"filled_shells": {"C 2p": {"electrons_per_atom": 2.8, "centre_eV": -5.14, "lower_mark_eV": -9.5, "upper_mark_eV": -1.5}, "H 1s": {"electrons_per_atom": 0.7, "centre_eV": -5.82, "lower_mark_eV": -10.6, "upper_mark_eV": -2.4}, "O 2p": {"electrons_per_atom": 4.4, "centre_eV": -4.15, "lower_mark_eV": -8.9, "upper_mark_eV": -1.0}, "F 2p": {"electrons_per_atom": 5.3, "centre_eV": -6.02, "lower_mark_eV": -9.1, "upper_mark_eV": -3.3}}, "shares_within_0.3_eV_of_the_valence_band_top_percent": {"C 2p": 65, "O 2p": 25, "F 2p": 5, "H 1s": 3, "the rest": 1}, "shares_within_0.3_eV_of_the_conduction_band_bottom_percent": {"C 2p": 86, "H 1s": 5, "the rest": 9}, "shares_of_the_highest_filled_state_percent": {"C 2p": 67, "O 2p": 24, "F 2p": 6, "H 1s": 2, "the rest": 1}, "shares_of_the_lowest_empty_state_percent": {"C 2p": 85, "H 1s": 5, "the rest": 9}}, "structure": {"cell": {"a": 9.22, "b": 4.636, "c": 10.818, "beta": 113.47}, "sites": [["C", "2a", 0.0892, 0, 0.2516], ["C", "2a", 0.1109, 0.1929, 0.3716], ["C", "2a", 0.1679, 0.9835, 0.0537], ["C", "2a", 0.1914, 0.095, 0.1801], ["C", "2a", 0.2443, 0.4181, 0.6613], ["C", "2a", 0.2623, 0.0742, 0.9896], ["C", "2a", 0.2852, 0.2544, 0.4479], ["C", "2a", 0.3131, 0.2956, 0.2389], ["C", "2a", 0.3276, 0.4361, 0.5718], ["C", "2a", 0.3815, 0.2756, 0.0457], ["C", "2a", 0.4068, 0.3862, 0.1718], ["H", "2a", 0.0348, 0.4956, 0.8193], ["H", "2a", 0.0467, 0.3958, 0.339], ["H", "2a", 0.0653, 0.0865, 0.4384], ["H", "2a", 0.0753, 0.8261, 0.006], ["H", "2a", 0.1212, 0.7783, 0.2865], ["H", "2a", 0.1456, 0.2701, 0.6378], ["H", "2a", 0.3069, 0.4737, 0.7668], ["H", "2a", 0.351, 0.0505, 0.477], ["H", "2a", 0.4503, 0.5063, 0.6147], ["H", "2a", 0.4538, 0.3416, -0.0073], ["H", "2a", 0.5007, 0.5402, 0.2207], ["O", "2a", 0.2177, 0.657, 0.5705], ["O", "2a", 0.3473, 0.4114, 0.3634], ["F", "2a", 0.2387, 0.9602, 0.8672]], "relaxed_in": "r²SCAN+rVV10", "starting_structure": "a measured one from the Crystallography Open Database"}, "ground_state": {"method": "r²SCAN+rVV10", "program": "our DFT code", "energy_above_hull_meV_per_atom": 254, "magnetic_order": "none"}, "notes_on_the_results": {"notes": ["What a shell has below the lowest energy that is counted, as in the 2s bands of N, O and F, is left out, so its count can be short. That limit may run through a band here, so the marks and centres of H 1s may depend on it.", "The remaining notes are on the crystal's structure and ground state.", "Its volume ends 6% smaller than in the measured structure from which it began. The calculation leaves out thermal and zero-point expansion."]}, "run_times": {"this_property": ["Our DFT code, r²SCAN+rVV10 single point with density of states (50 atoms, 54 k-points, 504-point k-mesh for the density of states): 1.7 min on 16 vCPUs (AMD EPYC)."]}}